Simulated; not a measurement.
{"formula": "PdZn8", "space_group": "I4/mmm", "property": "plasma frequency and Fermi velocity", "method": {"name": "r²SCAN", "program": "The DFT code and BoltzTraP2 26.3.1", "known_error": "In our tests on 28 metals, its plasma frequencies missed the measured ones by 13% in the median and were mostly too high, most of all in the magnets Fe and FeSn, at 1.7 and 2.6 times the measured."}, "notes": ["BoltzTraP2 interpolated the bands from 997 irreducible k-points. The sums over the Fermi surface are at 300 K, without spin–orbit coupling. The plasma frequency is Drude's, unscreened. All electrons are taken to have one mean free path λ, which isn't calculated. Correlations that make electrons heavier are left out."], "structure": {"cell": {"a": 8.159, "c": 3.757}, "sites": [["Pd", "2a", 0, 0, 0], ["Zn", "8h", 0.3322, 0.3322, 0], ["Zn", "8i", 0.3346, 0, 0]], "relaxed_in": "r²SCAN", "starting_structure": "a calculated one from the Open Quantum Materials Database"}, "values": {"plasma_frequency_eV": 7.91, "rms_fermi_velocity_1e5_m_per_s": 13.3, "resistivity_times_mean_free_path_1e-16_ohm_m2": 10.9, "lowest_plasma_frequency_eV": 7.45, "highest_plasma_frequency_eV": 8.75, "resistivity_times_mean_free_path_along_best_axis_1e-16_ohm_m2": 9.3, "resistivity_times_mean_free_path_along_worst_axis_1e-16_ohm_m2": 11.9}, "ground_state": {"method": "r²SCAN", "program": "dft", "energy_above_hull_meV_per_atom": 45, "magnetic_order": "none"}, "notes_on_the_results": {"notes": ["The plasma frequency is 7.45 eV in the ab plane and 8.75 along c, with a root mean square of 7.91. On their own k-mesh, these sums have 0.19 states per eV and atom at the Fermi level.", "The resistivity times λ is 11.9 × 10⁻¹⁶ Ω m² in the ab plane and 9.30 along c, with a harmonic mean of 10.9."]}, "run_times": {"this_property": ["r²SCAN single point with band energies, 2 runs (9 atoms, 375 k-points): 17 s (bands at 78 k-points) and 25 s (bands at 159 k-points) on 4 vCPUs (AMD EPYC).", "r²SCAN single point with band energies, 5 runs (9 atoms, 375 k-points): from 12 s (bands at 430 k-points) to 47 s (bands at 320 k-points) on 16 vCPUs, summing to 1.7 min.", "BoltzTraP2, band interpolation and Boltzmann transport, 4 runs (9 atoms): from 13 s (6 bands, 78 irreducible k-points) to 21 s (7 bands, 997 irreducible k-points) on 4 vCPUs (AMD EPYC), summing to 69 s.", "Together these used 35 vCPU-minutes."]}}